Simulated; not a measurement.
{"material": "Al0.67Sc0.33N with Mg on 8.33% of the cation sites and Si on 8.33% of the cation sites, stress-free", "series": ["Wurtzites with 4 Mg on cation sites and 4 Si on cation sites, in a cell of 48 formula units, stress-free: the host changes", "Al0.67Sc0.33N with 4 Mg on cation sites and 4 X on cation sites, in a cell of 48 formula units, stress-free: the element X changes", "Al0.67Sc0.33N with n Mg on cation sites and n Si on cation sites, in a cell of 48 formula units, stress-free: the number n changes", "Al0.67Sc0.33N with 4 X on cation sites and 4 Si on cation sites, in a cell of 48 formula units, stress-free: the element X changes"], "method": "Plane-wave PAW DFT in our DFT code, with static nuclei, in a neutral periodic cell of 48 formula units, Al24Sc16Si4Mg4N48. Structures were searched with the learned potential PET-MAD, which also proposed the steps, and relaxed on r²SCAN+rVV10's forces at the k-point (¼, ¼, ¼). Values in r²SCAN, PBEsol and LDA are each relaxed again in that functional, on its own lattice, and HSE06's are single points on the r²SCAN+rVV10 structures. Energies, gaps and charges are taken on four k-points that include Γ, after a search for lower electronic states, which also tries spin in the main method, and in the others if the gap is narrow. A gap is between the last filled and the first empty level there, a defect's included. The smooth cutoff is centred at 570 eV, or 510 eV in HSE06. The cell's size and c/a are free, and it keeps its hexagonal or cubic shape. The cations are in one fixed quasi-random arrangement. Coordinations are Hoppe's effective ones, with their weighted bond lengths. The layered structure is the wurtzite's own cell, relaxed with each column's mean buckling held at zero, so it needn't be a minimum. Rock salt and zinc blende have a quasi-random arrangement of their own. Two cells' levels are lined up by the mean electrostatic potential at their N atoms. There is no vibrational, surface or interface energy.", "known_errors": ["The checks against measurements give mean differences, for r²SCAN+rVV10 unless another method is named. Our marks were set beforehand. A value's is in brackets, and changes between compositions or stresses have to be within 50% of their size, with 80% going the right way.", "The lattice constant a, against AlScN and GaScN films: 0.8% off on 13 values (mark 1%); the changes are 31% off; 9 of 9 go the right way. This met our marks.", "The ratio c/a, against AlScN, AlBN, GaScN and ZnMgO films: 0.9% off on 20 values (mark 1.5%); the changes are 33% off; 12 of 12 go the right way. This met our marks.", "The HSE06 gap, against AlScN, AlBN, AlYN and ZnMgO films: 12% off on 13 values (mark 10%); the changes are 39% off; 7 of 8 go the right way. This missed our marks.", "The dopant's share past which rock salt is lower than wurtzite, against where it first appears in films: 33% off on 4 values (mark 25%). This missed our marks. It's 49% against 35 to 40% in AlScN, 37% against 58% in ZnMgO, and 19% against 30% in AlCrN.", "Other dopants weren't checked, nor the effects of vacancies or strain.", "VASP's r²SCAN+rVV10 differs by 1% on 7 energies (of 339 meV per formula unit on average).", "In undoped crystals, on 33 energies (of 350 meV per formula unit on average), the differences from the RPA are 3% for r²SCAN+rVV10, 5% for r²SCAN, 9% for PBEsol, 6% for LDA and 4% for HSE06.", "A doped cell's stress-free phases are searched twice, the second time harder. So a lower form may remain.", "Another quasi-random arrangement of the dopants changed 36 energies between phases by 5% on average, and 27 meV per formula unit at most."], "energy_over_the_wurtzite_phase_meV_per_formula_unit": {"layered hexagonal (held flat)": {"r²SCAN+rVV10": 86.9, "r²SCAN": 97.5, "PBEsol": 51.8, "LDA": 41.4, "HSE06": 85.8, "methods_agree_on_the_sign": "yes"}, "rock salt": {"r²SCAN+rVV10": 129.2, "r²SCAN": 174.3, "PBEsol": 54.2, "LDA": 29.4, "HSE06": 140.3, "methods_agree_on_the_sign": "yes"}, "zinc blende": {"r²SCAN+rVV10": 88.5, "r²SCAN": 87.0, "PBEsol": 84.2, "LDA": 88.4, "HSE06": 91.4, "methods_agree_on_the_sign": "yes"}}, "lowest_of_these": {"r²SCAN+rVV10": "wurtzite", "r²SCAN": "wurtzite", "PBEsol": "wurtzite", "LDA": "wurtzite", "HSE06": "wurtzite"}, "changes": {"from": "AlN with Sc on 33.3% of the cation sites, stress-free", "the layered hexagonal (held flat) phase's energy over the wurtzite phase's, in meV per formula unit": {"r²SCAN+rVV10": 11.3, "r²SCAN": 11.2, "PBEsol": 11.1, "LDA": 10.4, "HSE06": 11.7, "methods_agree_on_the_sign": "yes"}, "the rock salt phase's energy over the wurtzite phase's, in meV per formula unit": {"r²SCAN+rVV10": 27.3, "r²SCAN": 26.9, "PBEsol": 27.8, "LDA": 26.1, "HSE06": 31.3, "methods_agree_on_the_sign": "yes"}, "the zinc blende phase's energy over the wurtzite phase's, in meV per formula unit": {"r²SCAN+rVV10": -15.1, "r²SCAN": -15.1, "PBEsol": -14.7, "LDA": -14.8, "HSE06": -15.5, "methods_agree_on_the_sign": "yes"}, "the wurtzite phase's gap, in eV": {"r²SCAN+rVV10": -0.75, "r²SCAN": -0.78, "PBEsol": -0.64, "LDA": -0.63, "HSE06": -0.72, "methods_agree_on_the_sign": "yes"}, "the wurtzite phase's last filled and first empty levels, in eV": {"HSE06": [0.53, -0.18]}}, "phases": {"wurtzite": {"search": "PET-MAD relaxed 51 starts, of which 51 kept this phase, and r²SCAN+rVV10 refined 2.", "r²SCAN+rVV10": {"a_A": 3.27, "c_A": 4.997, "c_over_a": 1.528, "mean_u": 0.3953, "least_and_most_buckling_of_a_column_A": [0.34, 0.65], "volume_per_cation_site_A3": 23.13, "by_element": {"Al": {"coordination": 3.9, "bond_A": 1.903, "bader_charge_e": 2.49}, "Sc": {"coordination": 3.9, "bond_A": 2.072, "bader_charge_e": 1.88}, "Si": {"coordination": 3.9, "bond_A": 1.785, "bader_charge_e": 3.12}, "Mg": {"coordination": 4.0, "bond_A": 2.062, "bader_charge_e": 1.7}, "N": {"coordination": 3.6, "bond_A": 1.934, "bader_charge_e": -2.27}}}, "r²SCAN": {"a_A": 3.272, "c_A": 5.018}, "PBEsol": {"a_A": 3.277, "c_A": 4.976}, "LDA": {"a_A": 3.254, "c_A": 4.915}, "gap_eV": {"r²SCAN+rVV10": 2.95, "r²SCAN": 2.97, "PBEsol": 2.55, "LDA": 2.51, "HSE06": 3.86}}, "layered hexagonal (held flat)": {"r²SCAN+rVV10": {"a_A": 3.44, "c_A": 4.278, "c_over_a": 1.244, "mean_u": 0.5, "least_and_most_buckling_of_a_column_A": [0.0, 0.0], "volume_per_cation_site_A3": 21.92, "by_element": {"Al": {"coordination": 4.5, "bond_A": 1.971, "bader_charge_e": 2.51}, "Sc": {"coordination": 4.8, "bond_A": 2.11, "bader_charge_e": 1.88}, "Si": {"coordination": 4.4, "bond_A": 1.863, "bader_charge_e": 3.1}, "Mg": {"coordination": 4.7, "bond_A": 2.104, "bader_charge_e": 1.7}, "N": {"coordination": 4.4, "bond_A": 2.004, "bader_charge_e": -2.28}}}, "r²SCAN": {"a_A": 3.445, "c_A": 4.285}, "PBEsol": {"a_A": 3.445, "c_A": 4.266}, "LDA": {"a_A": 3.418, "c_A": 4.225}, "gap_eV": {"r²SCAN+rVV10": 1.9, "r²SCAN": 1.92, "PBEsol": 1.52, "LDA": 1.47, "HSE06": 2.74}, "last_filled_and_first_empty_levels'_shifts_from_the_wurtzite_phase_eV": {"HSE06": [0.79, -0.33]}}, "rock salt": {"search": "PET-MAD relaxed 51 starts, of which 51 kept this phase, and r²SCAN+rVV10 refined 3.", "r²SCAN+rVV10": {"a_A": 4.222, "volume_per_cation_site_A3": 18.81, "by_element": {"Al": {"coordination": 5.7, "bond_A": 2.062, "bader_charge_e": 2.52}, "Sc": {"coordination": 5.8, "bond_A": 2.165, "bader_charge_e": 1.89}, "Mg": {"coordination": 5.8, "bond_A": 2.161, "bader_charge_e": 1.71}, "Si": {"coordination": 5.6, "bond_A": 1.967, "bader_charge_e": 3.06}, "N": {"coordination": 5.6, "bond_A": 2.086, "bader_charge_e": -2.29}}}, "r²SCAN": {"a_A": 4.229}, "PBEsol": {"a_A": 4.22}, "LDA": {"a_A": 4.184}, "gap_eV": {"r²SCAN+rVV10": 1.67, "r²SCAN": 1.7, "PBEsol": 1.2, "LDA": 1.14, "HSE06": 2.49}, "last_filled_and_first_empty_levels'_shifts_from_the_wurtzite_phase_eV": {"HSE06": [0.78, -0.59]}}, "zinc blende": {"search": "PET-MAD relaxed 51 starts, of which 51 kept this phase, and r²SCAN+rVV10 refined 2.", "r²SCAN+rVV10": {"a_A": 4.538, "volume_per_cation_site_A3": 23.37, "by_element": {"Al": {"coordination": 4.0, "bond_A": 1.909, "bader_charge_e": 2.48}, "Sc": {"coordination": 3.9, "bond_A": 2.069, "bader_charge_e": 1.86}, "Mg": {"coordination": 4.0, "bond_A": 2.071, "bader_charge_e": 1.69}, "Si": {"coordination": 3.9, "bond_A": 1.779, "bader_charge_e": 3.12}, "N": {"coordination": 3.6, "bond_A": 1.936, "bader_charge_e": -2.26}}}, "r²SCAN": {"a_A": 4.545}, "PBEsol": {"a_A": 4.54}, "LDA": {"a_A": 4.502}, "gap_eV": {"r²SCAN+rVV10": 2.67, "r²SCAN": 2.7, "PBEsol": 2.26, "LDA": 2.25, "HSE06": 3.4}, "last_filled_and_first_empty_levels'_shifts_from_the_wurtzite_phase_eV": {"HSE06": [0.0, -0.47]}}}, "r²SCAN+rVV10_structure_of_the_wurtzite_phase": {"cell_A": [[9.809, 0.0, 0.0], [0.0, 11.327, 0.0], [0.0, 0.0, 9.994]], "fractional_positions": {"Al": "0.0012 0.0092 0.0028; 0.1653 0.2409 0.9990; 0.9988 0.1614 0.2506; 0.9973 0.0072 0.5030; 0.9916 0.1695 0.7535; 0.1603 0.9264 0.2569; 0.9913 0.4907 0.5107; 0.9951 0.6695 0.7421; 0.1612 0.9225 0.7522; 0.3300 0.1705 0.2607; 0.5045 0.4112 0.2621; 0.5094 0.2532 0.4998; 0.3372 0.4947 0.0036; 0.5007 0.7475 0.9957; 0.5094 0.9181 0.2587; 0.5142 0.7451 0.5039; 0.5092 0.9117 0.7472; 0.8350 0.2438 0.0003; 0.6681 0.1630 0.2590; 0.8301 0.2530 0.5037; 0.6708 0.1646 0.7514; 0.8379 0.9227 0.2582; 0.6771 0.5035 0.5030; 0.8373 0.9232 0.7497", "Sc": "0.1577 0.4072 0.2423; 0.9971 0.4952 0.9835; 0.1627 0.7552 0.9997; 0.1591 0.7557 0.4938; 0.3340 0.9977 0.0070; 0.4996 0.2538 0.0034; 0.3389 0.9981 0.4839; 0.3316 0.1620 0.7354; 0.5021 0.4181 0.7361; 0.3400 0.6726 0.2451; 0.3237 0.4934 0.4876; 0.3313 0.6675 0.7442; 0.6694 0.9990 0.9924; 0.8281 0.4102 0.2499; 0.8358 0.7572 0.9904; 0.6692 0.6683 0.2463", "Si": "0.1526 0.2543 0.5051; 0.1595 0.4090 0.7565; 0.8340 0.4114 0.7572; 0.6781 0.6714 0.7580", "Mg": "0.9959 0.6686 0.2594; 0.6743 0.0002 0.5008; 0.6603 0.4976 0.9939; 0.8320 0.7533 0.5001", "N": "0.0008 0.0048 0.1930; 0.1647 0.2315 0.1882; 0.0051 0.1755 0.4491; 0.1409 0.3986 0.4511; 0.0004 0.0105 0.6934; 0.1445 0.2627 0.6863; 0.0004 0.1712 0.9411; 0.1782 0.4020 0.9333; 0.9947 0.4992 0.1842; 0.1679 0.7666 0.2104; 0.0002 0.6462 0.4709; 0.1532 0.9329 0.4433; 0.9976 0.4827 0.7132; 0.1538 0.7596 0.7080; 0.0014 0.6638 0.9290; 0.1555 0.9301 0.9405; 0.3380 0.0060 0.2262; 0.4977 0.2467 0.2181; 0.3158 0.1928 0.4610; 0.5140 0.4160 0.4625; 0.3367 0.9821 0.6970; 0.5137 0.2421 0.6899; 0.3249 0.1685 0.9405; 0.4862 0.4199 0.9344; 0.3416 0.4870 0.2023; 0.5038 0.7669 0.1818; 0.3456 0.6702 0.4636; 0.5089 0.9002 0.4447; 0.2990 0.4857 0.6956; 0.5288 0.7418 0.6958; 0.3399 0.6567 0.9577; 0.4967 0.9025 0.9338; 0.6673 0.0035 0.2057; 0.8344 0.2331 0.1903; 0.6704 0.1781 0.4463; 0.8322 0.4135 0.4598; 0.6705 0.0012 0.7126; 0.8317 0.2602 0.6962; 0.6757 0.1741 0.9384; 0.8265 0.3995 0.9286; 0.6535 0.4902 0.1975; 0.8350 0.7670 0.1951; 0.6624 0.6574 0.4498; 0.8500 0.9261 0.4439; 0.6993 0.5122 0.7014; 0.8263 0.7510 0.7159; 0.6571 0.6691 0.9306; 0.8513 0.9309 0.9362"}}, "run_times": ["one phase's search with PET-MAD, and its r²SCAN+rVV10 relaxations in our DFT code, 6 runs (96 atoms): 139 to 343 s each on 8 vCPUs (AMD EPYC 9755, Intel Xeon).", "one route's r²SCAN+rVV10 relaxations and elastic bands in our DFT code, with starts and steps from PET-MAD (96 atoms): 852 s on 8 vCPUs (AMD EPYC 9755).", "r²SCAN+rVV10 single points in our DFT code, with a search for lower electronic states and Bader charges (96 atoms): 683 s on 8 vCPUs (AMD EPYC 9755).", "the phases, bands and saddle relaxed again in r²SCAN, in our DFT code, with steps from PET-MAD (96 atoms): 604 s on 8 vCPUs (AMD EPYC 9755).", "r²SCAN single points in our DFT code, with a search for lower electronic states (96 atoms): 541 s on 8 vCPUs (AMD EPYC 9755).", "the phases, bands and saddle relaxed again in PBEsol, in our DFT code, with steps from PET-MAD (96 atoms): 429 s on 8 vCPUs (AMD EPYC 9755).", "PBEsol single points in our DFT code, with a search for lower electronic states (96 atoms): 82 s on 8 vCPUs (AMD EPYC 9755).", "the phases, bands and saddle relaxed again in LDA, in our DFT code, with steps from PET-MAD (96 atoms): 514 s on 8 vCPUs (AMD EPYC 9755).", "LDA single points in our DFT code, with a search for lower electronic states (96 atoms): 93 s on 8 vCPUs (AMD EPYC 9755).", "HSE06 single points in our DFT code, with a search for lower electronic states (96 atoms): 38 s on one H100."]}